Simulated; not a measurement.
{"formula": "Na2ZrSi4O11", "space_group": "C2/c", "property": "relaxed structure and formation energy", "method": {"name": "r²SCAN", "program": "dft", "known_error": "On oxides and halides in our tests, it missed measured formation enthalpies by 0.07 eV per atom and volumes by 1% on average. Its competing phases and elements may have used any of our builds. Put on one zero, their energies agreed within 0.13 meV per atom in nine of ten, but about one magnetic run in fifty ended in another state."}, "notes": ["The hull is built from a list of measured and predicted phases of these elements, in the same method. Most of those were relaxed by a learned potential and then loosely by DFT, which in a few left the potential's cell as it was.", "In our tests the cohesive energies of 22 transition metals missed by 0.4 eV per atom on average, and a compound carries its elements' errors in proportion.", "A label such as Na1 counts that element's sites, in the structure's order.", "The formation energy is relative to bcc Na, ω-Zr (lower in r²SCAN than its usual form), diamond Si and O₂ molecules.", "Our list of phases has no other structure of this formula, so none was compared.", "The gap in r²SCAN is typically 20 to 30% too narrow, by our tests."], "caution": "Some of these results are doubtful; see the notes after them.", "structure": {"cell": {"a": 11.061, "b": 10.128, "c": 8.582, "beta": 100.43}, "sites": [["Na", "4e", 0, 0.5752, 0.25], ["Na", "4e", 0, 0.8928, 0.25], ["Zr", "4c", 0.25, 0.25, 0], ["Si", "8f", 0.0503, 0.2837, 0.4279], ["Si", "8f", 0.2356, 0.0711, 0.3607], ["O", "4e", 0, 0.3402, 0.25], ["O", "8f", 0.0553, 0.2691, 0.9678], ["O", "8f", 0.1162, 0.1419, 0.4162], ["O", "8f", 0.1428, 0.4, 0.5043], ["O", "8f", 0.2102, 0.0845, 0.8528], ["O", "8f", 0.2393, 0.3665, 0.8019]], "relaxed_in": "r²SCAN", "before_relaxation": {"source": "a measured one from the Crystallography Open Database", "space_group": "C2/c", "cell": {"a": 10.96, "b": 10.01, "c": 8.53, "beta": 100.4}, "sites": [["Na", "4e", 0, 0.5733, 0.25], ["Na", "4e", 0, 0.9002, 0.25], ["Zr", "4c", 0.25, 0.25, 0], ["Si", "8f", 0.0484, 0.2842, 0.4282], ["Si", "8f", 0.2347, 0.0724, 0.3619], ["O", "4e", 0, 0.3349, 0.25], ["O", "8f", 0.0574, 0.2588, 0.9682], ["O", "8f", 0.1166, 0.1414, 0.414], ["O", "8f", 0.1463, 0.3965, 0.5068], ["O", "8f", 0.2059, 0.0852, 0.8454], ["O", "8f", 0.2425, 0.3664, 0.7979]]}}, "values": {"formation_energy_eV_per_atom": -3.014, "energy_above_hull_meV_per_atom": 0, "cohesive_energy_eV_per_atom": 6.22, "band_gap_eV": 5.29, "gap_is_direct": false, "least_direct_gap_eV": 5.38, "density_g_per_cm3": 2.99, "volume_Å3_per_atom": 13.13, "magnetic_order": "none", "dimensions_of_bonding": 3, "is_polar": false, "nearest_neighbours_Å": {"Si–O": 1.6, "Zr–O": 2.06, "Na–O": 2.34}, "neighbours": {"Na1": "9 O at 2.38 to 3.03 Å", "Na2": "6 O (2 at 2.34, 2 at 2.48 and 2 at 3.06 Å) [2 more O at 3.36 Å]", "Zr": "6 O (2 at 2.06, 2 at 2.10 and 2 at 2.13 Å) [ZrO₆ octahedron, angles 84 to 96°]", "Si1 and Si2": "4 O at 1.60 to 1.65 Å [SiO₄ tetrahedron, angles 102 to 114°]", "O1": "2 Si at 1.63 Å (139° apart) and 1 Na at 2.38 Å", "O2": "1 Si at 1.60 Å, 1 Zr at 2.13 Å (Si–O–Zr 139°) and 2 Na at 2.44 and 2.48 Å", "O3": "2 Si at 1.62 and 1.65 Å (143° apart) and 1 Na at 3.06 Å", "O4": "2 Si at 1.62 and 1.63 Å (143° apart) and 2 Na at 2.87 and 3.03 Å", "O5": "1 Si at 1.60 Å, 1 Zr at 2.10 Å and 1 Na at 2.34 Å", "O6": "1 Si at 1.60 Å, 1 Zr at 2.06 Å (Si–O–Zr 163°) and 1 Na at 2.67 Å"}, "shortest_distances_of_other_pairs_Å": {"Si–Si": 3.05, "Na–Si": 3.17, "Na–Na": 3.22, "Zr–Si": 3.46, "Na–Zr": 3.49}, "lowest_mixture_of_other_formulas": [{"formula": "Na2ZrSi2O7", "space_group": "P-1", "share_of_atoms": 0.667, "formation_energy_eV_per_atom": -3.004, "structure_is_from": "the Materials Project"}, {"formula": "SiO2", "space_group": "P3_221", "share_of_atoms": 0.333, "formation_energy_eV_per_atom": -3.021, "structure_is_from": "the Materials Project"}], "energy_above_that_mixture_meV_per_atom": -5}, "measured": ["Measured at an unlisted temperature: a = 10.960 Å, b = 10.010 Å, c = 8.530 Å and β = 100.40° (Fleet and Cann, Mineralogical Magazine and Journal of the Mineralogical Society, 1967; COD 9009437). The relaxed volume is 2.7% larger. In the measured cell, the relaxed fractional coordinates put every atom within 0.11 Å of its measured place.", "Measured: density 2.97 g/cm³ (vlasovite, natural mineral, specific gravity).", "Measured: density 2.97 g/cm³ (vlasovite).", "Measured: volume 12.78 Å³/atom (diffraction)."], "notes_on_the_results": {"notes": ["A learned potential took the relaxation's first steps, and DFT finished it. Its relaxation looked for no distortion of lower symmetry, except any that an order of spins or orbitals brings. A separate calculation of its harmonic phonons, in the same method, gave an imaginary mode. That may mean that the crystal would distort at 0 K. These values are for the structure as given.", "Through its 9 O, Na1 shares edges with 3 Na, 2 Zr and 6 Si, and corners with 2 Si. Through its 6 O, Na2 shares edges with 1 Na, 2 Zr and 2 Si, and corners with 4 Si. Through its 6 O, Zr shares edges with 4 Na, and corners with 6 Si. Through its 4 O, Si1 shares edges with 2 Na, and corners with 2 Na, 1 Zr and 3 Si (Si–O–Si 139 to 143°). Through its 4 O, Si2 shares edges with 2 Na, and corners with 1 Na, 2 Zr and 2 Si (Si–O–Si 143°).", "The relaxed crystal is itself among the listed phases, one from the Materials Project, and the Materials Project or the COD lists a sample in its space group.", "No moments survive from a start with parallel spins.", "The band gap is indirect, from the zone-boundary point k = (1, 0, 0) to Γ. The least direct gap lies at Γ. Here k is in the reciprocal axes of the conventional cell."]}, "run_times": {"relaxation_and_ground_state": ["The learned potential PET-MAD, first guess at the structure, which DFT may not use (36 atoms): 17 s on 4 vCPUs (AMD EPYC).", "r²SCAN single point, 2 runs (36 atoms): 14 s (100 k-points) and 17 s (18 k-points, spin-polarised) on 16 vCPUs (AMD EPYC).", "r²SCAN relaxation (36 atoms, 18 k-points, 4 steps): 11 s on 16 vCPUs (AMD EPYC).", "r²SCAN single point with band energies, 3 runs (36 atoms, 18 k-points): from 10 s (bands at 10 k-points) to 18 s (bands at 81 k-points) on 16 vCPUs (AMD EPYC), summing to 41 s.", "Together these used 23 vCPU-minutes."]}}